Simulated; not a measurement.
{"formula": "CuAl3Se5", "space_group": "P1", "property": "piezoelectric response", "method": {"name": "r²SCAN, from the Berry phases and stresses of strained cells, the Born charges and the vibrations at Γ, at 0 K", "program": "dft", "known_error": "In our tests of r²SCAN on three crystals like wurtzite, d₃₃ was 2 to 20% from the measured one, and a soft crystal's coefficients, or those whose electrons' and atoms' parts largely cancel, can be much further off."}, "notes": ["The coefficients are the independent ones of one domain, in Voigt's notation, with x along a and y in the plane of a and b. e is for a held strain, and d for a free crystal. Both change sign in the inverted crystal.", "The remaining notes are on the crystal's structure and ground state.", "r²SCAN puts Cu's and Ag's filled d levels too high, so such a compound's gap is typically 0.6 to 1.1 eV too narrow, and can close."], "caution": "Some of these results are doubtful; see the notes after them.", "values": {"largest_longitudinal_e_C_per_m2": 0.16, "largest_longitudinal_d_pC_per_N": 2.1, "largest_shear_d_pC_per_N": 3.0, "size_of_hydrostatic_d_pC_per_N": 1.0, "largest_longitudinal_g_mV_m_per_N": 27.4, "largest_thickness_coupling_k2_percent": 0.4, "largest_shear_thickness_coupling_k2_percent": 0.5, "largest_clamped_film_e31f_C_per_m2": 0.13, "largest_harvesting_figure_GPa": 0.23, "e_C_per_m2": {"e11": -0.03, "e12": 0.0, "e13": 0.03, "e14": -0.05, "e15": -0.01, "e16": 0.02, "e21": 0.04, "e22": 0.0, "e23": 0.04, "e24": -0.03, "e25": -0.08, "e26": 0.02, "e31": -0.03, "e32": -0.05, "e33": -0.04, "e34": -0.01, "e35": 0.07, "e36": -0.05}, "d_pC_per_N": {"d11": -1.0, "d12": 0.5, "d13": 0.5, "d14": -2.1, "d15": -0.2, "d16": 0.4, "d21": 0.4, "d22": -0.1, "d23": 0.2, "d24": -1.1, "d25": -2.3, "d26": 0.3, "d31": 0.0, "d32": -0.4, "d33": -0.4, "d34": -0.4, "d35": 1.9, "d36": -1.2}}, "structure": {"cell": {"a": 5.534, "b": 6.728, "c": 6.799, "alpha": 79.7, "beta": 65.99, "gamma": 65.78}, "sites": [["Cu", "1a", 0, 0, 0], ["Al", "1a", 0.2342, 0.2025, 0.4084], ["Al", "1a", 0.6225, 0.5901, 0.1995], ["Al", "1a", 0.7956, 0.8021, 0.6193], ["Se", "1a", 0.1613, 0.9018, 0.3084], ["Se", "1a", 0.3631, 0.1087, 0.713], ["Se", "1a", 0.5522, 0.3072, 0.0952], ["Se", "1a", 0.7592, 0.4923, 0.5127], ["Se", "1a", 0.97, 0.6861, 0.9027]], "relaxed_in": "r²SCAN", "starting_structure": "a guess, made by putting other elements into another crystal's structure, and relaxing or resizing it with learned potentials"}, "ground_state": {"method": "r²SCAN", "program": "dft", "energy_above_hull_meV_per_atom": 2, "magnetic_order": "none"}, "notes_on_the_results": {"notes": ["Elastic constants, with the atoms free and no field: C₁₁ = 66.3, C₁₂ = 35.2, C₁₃ = 32.6, C₂₂ = 87.1, C₂₃ = 21.3, C₃₃ = 80.6, C₄₄ = 23.7, C₅₅ = 36.2 and C₆₆ = 39.7 GPa, among others.", "The longitudinal e is largest in size along (x, y, z) = (−0.52, −0.52, 0.67), at −0.16 C/m². Of that, +0.43 comes from the electrons with the atoms held, and −0.59 from the atoms' shifts.", "A plate's most nearly longitudinal thickness vibration has a coupling k² of up to 0.4%, with the plate's normal along (x, y, z) = (−0.46, −0.57, 0.68). Along it, the static permittivity with the cell held is 8.4, and the stiffness against stretching is 92 GPa. A shear thickness vibration's k² is up to 0.5%, with the normal along (x, y, z) = (0.04, −0.53, 0.85). Its motion is along (x, y, z) = (1.00, 0.03, −0.04), with an e of 0.12 C/m² in size and a stiffness at zero field of 38.8 GPa. The static permittivity along that normal is 8.3.", "In a film that its substrate holds in the plane, the transverse coefficient e₃₁,f, which is the charge on its faces for a stretch in the plane, is up to 0.13 C/m² in size, with the film's normal along (x, y, z) = (0.55, −0.69, 0.47). With that normal, e₃₁,f is −0.13 C/m² for a stretch along (x, y, z) = (0.75, 0.14, −0.65), against −0.02 for one across that. Of the −0.13, +0.26 comes from the electrons with the atoms held, and −0.39 from the atoms' shifts. The harvesting figure e₃₁,f²/ε is up to 0.23 GPa, with the normal along (x, y, z) = (0.58, −0.60, 0.55), where the film's relative permittivity is 8.4.", "In size, the largest longitudinal d is 2.1 pC/N, along (x, y, z) = (−0.51, −0.56, 0.66). The largest voltage coefficient g of a plate with electrodes on its faces, which is d over the free crystal's permittivity, both along its normal, is 27.4 mV m/N, along (x, y, z) = (−0.52, −0.52, 0.68). The largest shear coefficient of any cut is 3.0 pC/N in size, with the field along (x, y, z) = (0.00, −0.54, 0.84), and the shear in a plane that contains the field. The hydrostatic coefficient, which is the polarisation that an equal pressure on all sides gives, is 1.0 pC/N in size.", "The electrons' and the atoms' parts largely cancel, so e and the figures that follow from it are rough."]}, "run_times": {"this_property": ["r²SCAN DFPT Γ-point phonons, permittivity and Born charges with their ground state (9 atoms, 80 k-points, further k-points of its own for the field's response): 90 s on 16 vCPUs (Intel Xeon).", "r²SCAN single point with Berry-phase polarisation, 13 runs (9 atoms, 80 k-points): 31 to 46 s each on 4 vCPUs (Intel Xeon), summing to 8.8 min.", "Together these used 59 vCPU-minutes."]}}